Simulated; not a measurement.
{"film": "amorphous In–Ga–Zn oxide (In:Ga:Zn = 4:1:1)", "defect": "one added H", "method": "Plane-wave PAW DFT in VASP 6.6.1, with the potentials In_d, Ga_d_GW, Zn, O and H, at 450 eV, in a periodic amorphous cell of about 72 metal atoms, made self-consistent at the one k-point (¼, ¼, ¼). Each run begins with a rough one in PBEsol, which in a charged cell gives a BRMIX warning, as it starts from neutral atoms. Every run is a single point at a structure that r²SCAN relaxed in our DFT code, in a cell that a learned potential had quenched. A defect's structure is a minimum from a search about one site. It needn't be the lowest there, nor its charge the stable one. The cell has one defect for about 100 O, and a uniform background cancels any charge. Its O are matched to the perfect film's by the least movement, which also names any vacant site, and a distance from the defect is from the nearest of that site and its H. r²SCAN and LAK are meta-GGAs, and HSE06 is a screened hybrid. A hyperfine coupling, as ESR or ENDOR sees it, is between the cell's one unpaired electron and a nucleus, with the atoms at rest, scalar relativity and no spin–orbit coupling. It has an isotropic (Fermi contact) part and a dipolar one, and its principal values include both. The core's polarisation is included for O, and left out for the metals. The nuclear g-factors are 5.586 for ¹H, −0.758 for ¹⁷O, 1.231 for ¹¹⁵In, 1.344 for ⁶⁹Ga and 0.350 for ⁶⁷Zn, from PySCF's table. An atom's spin is that within its own sphere, so the atoms' spins add up to less than one, and H's small sphere holds only about 37% of a neutral H atom's. The spread is the share of the atoms over which the spin lies, by the participation ratio of their spins' sizes. The pattern's standard deviation is that in field of all the ESR lines together, resolved splittings included, from the couplings of all the cell's In, Ga and H, taken as those isotopes, over all directions, at a g of 2 and in a much greater field. It isn't one line's width, and where one nucleus gives most of it, ESR may see separate lines. In, Ga and Zn count as bonded to O within 2.65, 2.35 and 2.5 Å, and to H within 2.45, 2.2 and 2.25, and H to O within 1.3.", "film's_making": "The film is modelled by 7 cubic, periodic and stoichiometric cells of 174 atoms, with no surface and no hydrogen of their own. A learned potential cooled each from a melt, at 10 K/ps from 1,900 to 700 K, at no pressure. 1 more of this film's cells was dropped for beginning to crystallise. r²SCAN relaxed the cells to zero pressure, though a cube keeps a shear stress of about 1 GPa, and aged them: it put a vacancy (neutral, and +2) or a proton at each O, or a hydride beside each metal atom, relaxed, undid that and relaxed again, and kept any form that was over 0.04 eV lower with no O–O or metal–metal bond. A wider search can still find lower ones. A sputtered or ALD film isn't made so, and its structure may differ.", "known_errors": "Such a form is almost never the stable one, and many sites have none. In eight small radicals in r²SCAN, each element's largest principal values were on average within 3% of those of PySCF with all electrons. In another, whose spin lies in a p orbital of O, r²SCAN's isotropic part there was 50% too large, and HSE06's 4%. At a Zn with spin in its d shell, the core's term that is left out can exceed the isotropic coupling. In six defects' cells in r²SCAN, four k-points moved the largest isotropic coupling by at most 3%, though in three the gap closed, so a larger cell, which wasn't tried, might not hold the electron so. LAK's and HSE06's values are at r²SCAN's structure, and would differ at their own. No second code has repeated a film.", "lab_check": "Against the largest principal values at ten nuclei, of interstitial Zn in ZnSe, H in CaF₂, muonium in MgO and the radicals ZnH, GaO and InO, HSE06's median miss was 5%, with eight within 30%, which passes our bars of 15% and three quarters. r²SCAN's was 5%, and LAK's 6%. But the only Ga and In among them, in GaO and InO, were 46 and 68% too small in HSE06, 30 and 44% in r²SCAN, and 10 and 12% in LAK. We found no measured coupling of a vacancy, or in a film.", "series": "Hyperfine couplings: added H atoms in amorphous In–Ga–Zn oxide (In:Ga:Zn = 4:1:1)", "cell": {"name": "cell 5, site 103", "atoms_with_no_defect": "In48 Ga12 Zn12 O102", "side_Å": 13.17, "film's_density_g/cm³": 6.37}, "charge": "0", "hydrogen_is": "H on metal", "about_this_form": ["This form is a minimum in r²SCAN, but not in HSE06. Relaxing it in HSE06 in our DFT code led to another structure, with a move of 1.3 Å and a formation energy about 3.2 eV lower, whose highest electron lies in the conduction band. All values here, HSE06's included, are at r²SCAN's structure."], "electrons": "one fewer than O²⁻, OH⁻, H⁻ and H₂ need, as with a neutral H atom or a hole on O", "spin's_spread": {"r²SCAN": 0.03, "LAK": 0.03, "HSE06": 0.027}, "atom_with_the_most_spin_in_its_sphere": {"r²SCAN": "H 174", "LAK": "H 174", "HSE06": "H 174"}, "nuclei,_which_are_any_H_and_the_atoms_with_the_most_spin_or_contact_density": [{"nucleus": "¹H of atom 174", "neighbours_(and_how_many_O_each_metal_has)": "Zn at 1.70 Å (4 O); nearest O at 2.25 and 2.33 Å", "spin_in_s,_p_and_d": {"r²SCAN": "0.235 0.000 0.000", "LAK": "0.235 0.000 0.000", "HSE06": "0.255 0.000 0.000"}, "isotropic_coupling_MHz": {"HSE06": 969}, "principal_values_MHz": {"HSE06": [968, 969, 971]}}, {"nucleus": "¹⁷O of atom 92", "neighbours_(and_how_many_O_each_metal_has)": "Zn at 1.93 Å (4 O), In at 2.11 Å (5 O), In at 2.14 Å (5 O); H at 2.25 Å", "from_the_defect_Å": 2.25, "in_the_perfect_film": "Zn at 1.88 Å (4 O), In at 2.09 Å (5 O), In at 2.10 Å (5 O)", "moved_from_there_Å": 0.13, "spin_in_s,_p_and_d": {"r²SCAN": "0.007 0.160 0.000", "LAK": "0.007 0.171 0.000", "HSE06": "0.007 0.156 0.000"}, "isotropic_coupling_MHz": {"HSE06": -47}, "principal_values_MHz": {"HSE06": [-17, -18]}}, {"nucleus": "¹⁷O of atom 107", "neighbours_(and_how_many_O_each_metal_has)": "Zn at 2.08 Å (4 O), In at 2.11 Å (6 O), In at 2.16 Å (5 O), Zn at 2.38 Å (5 O)", "from_the_defect_Å": 2.33, "in_the_perfect_film": "Zn at 1.98 Å (4 O), In at 2.05 Å (6 O), In at 2.13 Å (5 O)", "moved_from_there_Å": 0.37, "spin_in_s,_p_and_d": {"r²SCAN": "0.005 0.144 0.000", "LAK": "0.006 0.154 0.000", "HSE06": "0.006 0.146 0.000"}, "isotropic_coupling_MHz": {"HSE06": -40}, "principal_values_MHz": {"HSE06": [-13, -13, -96]}}, {"nucleus": "⁶⁷Zn of atom 65", "neighbours": "O at 1.93, 1.98, 2.01 and 2.08 Å; H at 1.70 Å; nearest metal In at 2.92 Å", "from_the_defect_Å": 1.7, "in_the_perfect_film": "O at 1.88, 1.98, 1.99 and 2.00 Å; nearest metal In at 2.92 Å", "moved_from_there_Å": 0.18, "spin_in_s,_p_and_d": {"r²SCAN": "-0.012 -0.001 0.073", "LAK": "-0.013 -0.004 0.078", "HSE06": "-0.011 0.002 0.063"}, "isotropic_coupling_MHz": {"HSE06": -51.0}, "principal_values_MHz": {"HSE06": [-35.6, -51.3, -66.0]}}, {"nucleus": "¹¹⁵In of atom 47", "neighbours": "O at 2.11, 2.11, 2.12, 2.14 and 2.22 Å; nearest metal In at 3.25 Å", "from_the_defect_Å": 2.69, "in_the_perfect_film": "O at 2.10, 2.11, 2.11, 2.13 and 2.21 Å; nearest metal In at 3.24 Å", "moved_from_there_Å": 0.04, "spin_in_s,_p_and_d": {"r²SCAN": "-0.003 -0.003 -0.001", "LAK": "-0.003 -0.004 -0.001", "HSE06": "-0.003 -0.003 -0.001"}, "isotropic_coupling_MHz": {"HSE06": -74.7}, "principal_values_MHz": {"HSE06": [-72.6, -74.1, -77.5]}}, {"nucleus": "¹¹⁵In of atom 8", "neighbours": "O at 2.09, 2.09, 2.11, 2.24, 2.30 and 2.51 Å; nearest metal Zn at 3.23 Å", "from_the_defect_Å": 2.45, "in_the_perfect_film": "O at 2.05, 2.09, 2.10, 2.23, 2.29 and 2.53 Å; nearest metal Zn at 3.26 Å", "moved_from_there_Å": 0.02, "spin_in_s,_p_and_d": {"r²SCAN": "-0.004 -0.003 0.001", "LAK": "-0.004 -0.004 0.001", "HSE06": "-0.004 -0.004 0.001"}, "isotropic_coupling_MHz": {"HSE06": -108}, "principal_values_MHz": {"HSE06": [-105, -108, -112]}}, {"nucleus": "¹¹⁵In of atom 6", "neighbours": "O at 2.09, 2.10, 2.16, 2.17 and 2.18 Å; nearest metal Zn at 2.94 Å", "from_the_defect_Å": 3.63, "in_the_perfect_film": "O at 2.10, 2.11, 2.13, 2.17 and 2.18 Å; nearest metal Zn at 2.96 Å", "moved_from_there_Å": 0.08, "spin_in_s,_p_and_d": {"r²SCAN": "-0.001 -0.001 0.000", "LAK": "-0.002 -0.001 0.000", "HSE06": "-0.001 -0.001 0.000"}, "isotropic_coupling_MHz": {"HSE06": -32.9}, "principal_values_MHz": {"HSE06": [-32.2, -33.0, -33.5]}}], "ESR_pattern's_standard_deviation_mT": {"whole": {"r²SCAN": 21.2, "LAK": 21.5, "HSE06": 22.5}, "without_the_nucleus_that_adds_most": {"r²SCAN": 13.6, "LAK": 14.2, "HSE06": 14.3}}, "run_times": ["r²SCAN single point with spin, and hyperfine couplings, in VASP (175 atoms): 2,421 s on 16 vCPUs (AMD EPYC).", "LAK single point with spin, and hyperfine couplings, in VASP (175 atoms): 3,237 s on 16 vCPUs (AMD EPYC).", "HSE06 single point with spin, and hyperfine couplings, in VASP (175 atoms): 3,779 s on 32 vCPUs (AMD EPYC)."]}